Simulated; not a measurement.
{"formula": "Mn3SiN", "space_group": "Cmcm", "property": "orbital make-up of the electronic states", "method": {"name": "r²SCAN, with Löwdin's projections of the states", "program": "our DFT code", "known_error": "In our tests on 61 crystals, our DFT code and VASP agreed within 0.05 eV on a centre and 1 point on a share nine times in ten, but another choice of orbitals often changes a share by 10 to 60% of itself, and typically moves a centre by 0.1 eV, or by 0.3 for an early metal's d and 0.7 for a metal's p."}, "notes": ["Our DFT code projects the states on free atoms' orbitals, made orthogonal by Löwdin's method, and our own script averages over energy, so counts and shares are approximate.", "A shell's centre is the mean energy of the middle 80% of its filled states, over all its element's atoms, and its marks are the means around their 10% and 90% points. Its count includes its share of the bonds, so a formally empty shell has one too.", "What a shell has below the lowest energy that is counted, as in the 2s bands of N, O and F, is left out, so its count can be short.", "Energies are from the Fermi level, and states are counted down to −12 eV. A shell may have gaps between its marks, so its centre is a mean and needn't be a level. Weight in a distant band can pull a mark far out, and the centre too.", "Densities of states are of both spins, and are converged to about 5%, except beside narrow peaks and in dips. Those at the Fermi level are averaged over about 0.1 eV, so beside a steep edge they take in its tail.", "The rest of the states lies in shells that aren't named, such as most elements' outer s, or in no orbital, as between the atoms. Most metals' empty p shells aren't projected on, so their neighbours' counts and shares take in part of that weight.", "The remaining notes are on the crystal's structure and ground state.", "r²SCAN can give a metal moments that are too large, or that the real one lacks, and can choose the wrong order."], "caution": "The crystal's structure or ground state is in some doubt; see the notes after the results.", "structure": {"cell": {"a": 2.902, "b": 10.312, "c": 7.593}, "sites": [["Mn", "4c", 0, 0.0426, 0.25], ["Mn", "8f", 0, 0.3678, 0.0499], ["Si", "4c", 0, 0.7384, 0.25], ["N", "4a", 0, 0, 0]], "relaxed_in": "r²SCAN", "starting_structure": "a calculated one from the Open Quantum Materials Database"}, "values": {"filled_shells": {"Mn 3d": {"electrons_per_atom": 5.7, "centre_eV": -2.85, "lower_mark_eV": -5.7, "upper_mark_eV": -0.7}, "Si 3p": {"electrons_per_atom": 3.2, "centre_eV": -4.08, "lower_mark_eV": -7.3, "upper_mark_eV": -1.1}, "N 2p": {"electrons_per_atom": 4.3, "centre_eV": -5.95, "lower_mark_eV": -7.5, "upper_mark_eV": -2.3}}, "states_at_the_fermi_level_per_eV_per_atom": 0.47, "mean_states_per_eV_per_atom_in_ranges_from_the_fermi_level": {"−1.5 to 0 eV": 0.59, "−0.3 to 0 eV": 0.5, "0 to 0.3 eV": 0.39, "0 to 1.5 eV": 0.5}, "shares_at_the_fermi_level_percent": {"Mn 3d": 78, "Si 3p": 10, "N 2p": 5, "the rest": 7}, "states_at_the_fermi_level_per_eV_per_atom_of_its_element": {"Mn 3d": 0.61, "Si 3p": 0.23, "N 2p": 0.11}}, "ground_state": {"method": "r²SCAN", "program": "our DFT code", "energy_above_hull_meV_per_atom": 91, "magnetic_order": "antiferromagnetic"}, "notes_on_the_results": {"notes": ["Within 1.5 eV of the Fermi level the density of states, per eV and atom and averaged over about 0.1 eV, is highest (0.95) at the upper end of that range. Within 1.5 eV of the Fermi level it is lowest (0.24) at +0.55 eV.", "The remaining notes are on the crystal's structure and ground state.", "In its magnetic order, a distortion strains the crystal by up to 0.7% and shifts atoms by up to 0.05 Å, which is averaged out in the structure that is given."]}, "run_times": {"this_property": ["Our DFT code, r²SCAN single point with density of states (20 atoms, 245 k-points, 1,404-point k-mesh for the density of states, spin-polarised): 3.2 min on 16 vCPUs (AMD EPYC)."]}}